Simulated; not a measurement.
{"formula": "Ag2CuSbSe4", "space_group": "I-42m", "property": "Bader charges", "method": {"name": "r²SCAN+rVV10, with Bader's analysis of the density", "program": "our DFT code", "known_error": "In our tests on over 100 crystals, our DFT code's and VASP's mean charges of an element differed by 0.01 e in the median, and by about 0.3 e at most, in perchlorates, where our DFT code's match a calculation with all the electrons."}, "notes": ["A Bader charge is not an oxidation state: in a salt it's usually smaller, and in an alloy it also counts how the atoms share the space.", "Our own script averages the atoms' charges, and gives any maximum of the density on a bond between two like atoms of a non-metal or metalloid to those atoms.", "Electrons between the atoms, as in an electride, count as an atom's unless the density has a maximum there.", "The values leave out spin–orbit coupling.", "The remaining notes are on the crystal's structure and ground state.", "r²SCAN+rVV10 puts Cu's and Ag's filled d levels too high, so such a compound's gap is typically 0.6 to 1.1 eV too narrow, and can close."], "structure": {"cell": {"a": 5.709, "c": 12.429}, "sites": [["Ag", "4d", 0, 0.5, 0.25], ["Cu", "2a", 0, 0, 0], ["Sb", "2b", 0, 0, 0.5], ["Se", "8i", 0.2373, 0.2373, 0.1165]], "relaxed_in": "r²SCAN+rVV10", "starting_structure": "a calculated one from the Alexandria database"}, "values": {"mean_charges_e": {"Ag": 0.32, "Cu": 0.46, "Sb": 1.11, "Se": -0.55}, "mean_basin_volumes_Å3": {"Ag": 23.1, "Cu": 15.2, "Sb": 24.1, "Se": 29.2}}, "ground_state": {"method": "r²SCAN+rVV10", "program": "our DFT code", "energy_above_hull_meV_per_atom": 58, "magnetic_order": "none"}, "run_times": {"this_property": ["Our DFT code, r²SCAN+rVV10 single point with Bader charges (8 atoms, 432 k-points): 39 s on 4 vCPUs (AMD EPYC)."]}}